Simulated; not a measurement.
{"formula": "MgSe", "space_group": "P6_3/m", "property": "refractive index and optical absorption", "method": {"name": "r²SCAN+rVV10 by independent particles, moved to HSE06's gap, without excitons, local fields, phonons or spin–orbit coupling", "program": "dft", "known_error": "In our tests on 54 crystals with direct gaps over 1.2 eV, it missed the refractive index measured below the gap by 3% on average, while Abbe numbers were about a quarter too high, and absorption near the edge was often only half the measured."}, "notes": ["The onsets share the error of HSE06's gap. In our tests on 150 semiconductors to which it gave 1 to 4 eV, HSE06 missed the measured gap by 0.3 eV on average, and was up to about 1 eV too narrow in ionic ones.", "The remaining notes are on the crystal's structure and ground state.", "The gap in r²SCAN+rVV10 is typically 20 to 30% too narrow, by our tests."], "caution": "Some of these results are doubtful; see the notes after them.", "structure": {"cell": {"a": 10.06, "c": 4.294}, "sites": [["Mg", "6h", 0.0701, 0.417, 0.25], ["Se", "6h", 0.0892, 0.6856, 0.25]], "relaxed_in": "r²SCAN+rVV10", "starting_structure": "a calculated one from the Alexandria database"}, "values": {"refractive_index_at_long_wavelengths": 1.93, "electronic_permittivity": 3.71, "refractive_index_at_589_nm": 2.0, "refractive_index_at_589_nm_by_polarisation": {"across c": 1.99, "along c": 2.01}, "birefringence_at_long_wavelengths": 0.023, "birefringence_at_589_nm": 0.026, "abbe_number": 19, "onset_of_direct_absorption_at_1_per_μm_eV": 3.96, "onset_above_band_gap_eV": 0.08, "onset_of_direct_absorption_at_10_per_μm_eV": 4.72, "direct_absorption_at_589_nm_per_μm": 0, "efficiency_of_an_ideal_solar_cell_0.5_μm_thick_by_direct_absorption_percent": 0.1}, "measured": ["Measured on MgSe (rock-salt, Fm-3m): electronic permittivity 5.95.", "Measured on MgSe (rock salt, Fm-3m): refractive index 2.44 (at 589 nm).", "Measured on MgSe (phase not stated): refractive index 2.44 (at 589 nm).", "Measured on MgSe (phase not stated): refractive index 2.48 (at 589 nm).", "Measured on MgSe (phase not stated): refractive index 2.42 (at 589 nm).", "Measured on MgSe (halite type, Fm-3m): refractive index 2.48 (at 589 nm)."], "ground_state": {"method": "r²SCAN+rVV10", "program": "dft", "energy_above_hull_meV_per_atom": 120, "magnetic_order": "none"}, "notes_on_the_results": {"notes": ["Every transition is moved up by 0.44 eV, which makes the least direct gap 3.89 eV, as in HSE06. That is also its band gap.", "The transition across r²SCAN+rVV10's least direct gap, at Γ, is allowed: its Kane energy 2|p|²/m is 3.50 eV, as a mean over polarisations (0.00 across c and 10 along c).", "Some polarisation reaches 1 per μm at 3.90 eV, and at 4.08 eV all of them do, a spread of 0.19 eV. By axis, it is first reached at 4.08 eV across c and 3.90 eV along c.", "Up to 11 eV, the mean ε₂, smoothed by 0.1 eV, has peaks of 8.1 at 6.2 eV and 6.7 at 8.3 eV.", "Spin–orbit coupling, which is left out, narrows the band gap by 0.07 eV, and may move the onsets by as much.", "The remaining notes are on the crystal's structure and ground state.", "The crystal lies 120 meV per atom above another structure of this formula, a measured one (COD 9008673) in space group Fm-3m."]}, "run_times": {"this_property": ["HSE06 single point with band energies (12 atoms, 20 k-points, bands at 4 k-points): 20 s on 16 vCPUs (AMD EPYC).", "r²SCAN+rVV10 single point with independent-particle optics (12 atoms, 63 k-points, 144 bands, k·p interpolation between the k-points): 61 s on 4 vCPUs (AMD EPYC).", "r²SCAN+rVV10 single point with independent-particle optics (12 atoms, 63 k-points, 1 k-point for the optics, 28 empty bands): 24 s on 4 vCPUs (AMD EPYC).", "Together these used 11 vCPU-minutes."]}}